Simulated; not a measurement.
{"formula": "Na2Ca3Al2F14", "space_group": "I2_13", "property": "refractive index and optical absorption", "method": {"name": "r²SCAN by independent particles, moved to HSE06's gap, without excitons, local fields, phonons or spin–orbit coupling", "program": "dft", "known_error": "In our tests on 54 crystals with direct gaps over 1.2 eV, it missed the refractive index measured below the gap by 3% on average, while Abbe numbers were about a quarter too high, and absorption near the edge was often only half the measured."}, "notes": ["The onsets rest on HSE06's gap, which is too narrow in such halides, and leave out excitons, which lower a real edge and so take back part of that error. In our tests on five, that gap lay from 1.5 eV under the measured edge of absorption to 0.3 above it.", "The remaining notes are on the crystal's structure and ground state.", "The gap of a halide in r²SCAN is typically 25 to 35% too narrow, by our tests."], "values": {"refractive_index_at_long_wavelengths": 1.39, "electronic_permittivity": 1.94, "refractive_index_at_589_nm": 1.4, "abbe_number": 120, "onset_of_direct_absorption_at_1_per_μm_eV": 9.68, "onset_above_band_gap_eV": 0.08, "onset_of_direct_absorption_at_10_per_μm_eV": 10.43, "direct_absorption_at_589_nm_per_μm": 0, "efficiency_of_an_ideal_solar_cell_0.5_μm_thick_by_direct_absorption_percent": 0.0}, "structure": {"cell": {"a": 10.201}, "sites": [["Na", "8a", 0.0844, 0.0844, 0.0844], ["Ca", "12b", 0.4663, 0, 0.25], ["Al", "8a", 0.2472, 0.2472, 0.2472], ["F", "8a", 0.4605, 0.4605, 0.4605], ["F", "24c", 0.1194, 0.136, 0.3058], ["F", "24c", 0.1364, 0.3631, 0.8142]], "relaxed_in": "r²SCAN", "starting_structure": "a measured one from the Crystallography Open Database"}, "ground_state": {"method": "r²SCAN", "program": "dft", "energy_above_hull_meV_per_atom": 0, "magnetic_order": "none"}, "notes_on_the_results": {"notes": ["Every transition is moved up by 1.37 eV, which makes the least direct gap 9.65 eV, as in HSE06. The band gap in HSE06 is 9.60 eV, and without phonons nothing is absorbed between the two.", "The transition across r²SCAN's least direct gap, at Γ, is allowed: its Kane energy 2|p|²/m is 2.31 eV, as a mean over polarisations. That is summed over the 3 transitions within about 0.03 eV of the lowest.", "Up to 17 eV, the mean ε₂, smoothed by 0.1 eV, has a peak of 2.3 at 12.4 eV."]}, "run_times": {"this_property": ["HSE06 single point with band energies (42 atoms, 3×3×3 k-mesh, bands at 3 k-points): 58 s on 16 vCPUs (AMD EPYC).", "r²SCAN single point with independent-particle optics (42 atoms, 32 k-points, 324 bands, k·p interpolation between the k-points): 2.5 min on 4 vCPUs (AMD EPYC).", "r²SCAN single point with independent-particle optics (42 atoms, 32 k-points, 1 k-point for the optics, 126 empty bands): 55 s on 4 vCPUs (AMD EPYC).", "Together these used 29 vCPU-minutes."]}}